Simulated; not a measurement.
{"formula": "YV0.25Cr0.75O3", "space_group": "Pnma", "property": "random alloy", "of": {"alloy": "YV1-xCrxO3", "x": 0.75}, "method": {"name": "r²SCAN+U (U = 1 eV on Cr and 1 eV on V) on a special quasirandom cell of 80 atoms, at 0 K and without the entropy of mixing; the gap is HSE06's without spin–orbit coupling, from that cell's highest filled level to its lowest empty one", "program": "The DFT code, and icet 4.0 for the arrangement", "known_error": "In our tests on 44 magnetic insulators of 3d metals, HSE06 missed the measured gap, mostly an edge of absorption, by 0.7 eV on average, and was usually too wide."}, "notes": ["The gap is that of one small arrangement, whose outermost levels may lie on a few atoms, so it can differ in a larger cell.", "In our tests two codes' mixing energies differed by up to 1.3 meV per atom, which here would be 0.03 eV in the interaction parameter.", "r²SCAN+U can choose the wrong magnetic order for an end member, or give one to a crystal that really has none.", "The cell holds only 4 V atoms, so it is a rough stand-in for a random alloy.", "The distances are means over each shared site's 6 nearest atoms.", "The formation energy is relative to hcp Y (ferromagnetic in r²SCAN, unlike the real metal; the moments lower that metal by about 40 meV per Y atom), Cr's fitted energy, V's fitted energy and O₂'s fitted energy."], "values": {"band_gap_eV": 3.04, "mixing_energy_meV_per_atom": 1.6, "interaction_parameter_eV_per_shared_site": 0.042, "formation_energy_eV_per_atom": -3.24, "net_spin_moment_μB_per_atom": 0.0, "mean_sizes_of_spin_moments_in_atomic_spheres_μB": {"Cr": 2.37, "V": 1.47}, "density_g_per_cm3": 5.68, "volume_Å3_per_atom": 11.03, "volume_above_vegards_law_percent": 0.0, "mean_nearest_neighbour_distances_Å": {"V–O": 2.01, "Cr–O": 1.99}}, "structure": {"cell": {"a": 5.571, "b": 7.541, "c": 5.252}, "sites": [["Y", "4c", 0.0683, 0.25, 0.4816], [{"V": 0.25, "Cr": 0.75}, "4a", 0, 0, 0], ["O", "4c", 0.4626, 0.25, 0.6078], ["O", "8d", 0.1961, 0.555, 0.694]], "relaxed_in": "r²SCAN+U", "starting_structure": "one between the relaxed YVO3 and YCrO3, both begun in the structure of YVO3, which is a measured one from the Crystallography Open Database"}, "ground_state": {"method": "r²SCAN+U", "program": "dft", "energy_above_hull_meV_per_atom": 2}, "notes_on_the_results": {"notes": ["The cell's spins were started in the antiferromagnetic order that was found for YCrO3, with its ions' orbitals filled as in the end members. Another cell, which was started in YVO3's order, gave a mixing energy of 4.4 meV per atom, at x = 0.75. No other start was tried, so a lower state may exist, and a real alloy's spins may be disordered. The mixing energy is taken from each end member's own lowest state, which for YVO3 is ferromagnetic.", "The structure is the supercell's average, in YVO3's symmetry, and the atoms lie up to 0.05 Å from its sites. A learned potential took the relaxation's first steps, and DFT finished it."]}, "run_times": {"this_property": ["r²SCAN+U single point, 12 runs (20 atoms): from 7 s (90 k-points, light settings) to 74 s (192 k-points, spin-polarised) on 4 vCPUs, summing to 6.8 min.", "r²SCAN+U single point, 21 runs (spin-polarised): from 14 s (20 atoms, 90 k-points, light settings) to 2.0 min (40 atoms, 48 k-points, light settings) on 16 vCPUs, summing to 20 min.", "r²SCAN+U search for the lowest filling of the orbitals, 2 runs (20 atoms, 18 k-points, spin-polarised, light settings): 43 s to 5.8 min each on 4 vCPUs (Intel Xeon).", "r²SCAN+U relaxation, 2 runs (20 atoms, spin-polarised): 73 s (90 k-points, 4 steps) and 84 s (36 k-points, 8 steps) on 4 vCPUs.", "r²SCAN+U relaxation (40 atoms, 24 k-points, spin-polarised, 5 steps): 6 s on one H100 GPU.", "r²SCAN+U single point with band energies (20 atoms, 200 k-points, bands at 118 k-points, spin-polarised): 41 s on 16 vCPUs (AMD EPYC).", "r²SCAN+U single point with band energies (20 atoms, 200 k-points, bands at 24 k-points, spin-polarised): 64 s on 4 vCPUs (Intel Xeon Platinum 8375C).", "The learned potential PET-OMat, first guess at the structure, which DFT may not use (20 atoms): 12 s on 4 vCPUs (AMD EPYC).", "r²SCAN+U single point, 10 runs (20 atoms): from 14 s (54 k-points, light settings) to 21 s (54 k-points, spin-polarised) on 4 vCPUs (AMD EPYC), summing to 2.8 min.", "r²SCAN+U single point, 17 runs (spin-polarised): from 11 s (20 atoms, 54 k-points, light settings) to 6.5 min (80 atoms, 48 k-points) on 16 vCPUs (AMD EPYC), summing to 16 min.", "r²SCAN+U relaxation, 4 runs (spin-polarised, 5 steps): from 13 s (20 atoms, 54 k-points) to 9.3 min (80 atoms, 3×3×3 k-mesh) on 16 vCPUs (AMD EPYC), summing to 17 min.", "r²SCAN+U single point with band energies, 4 runs (spin-polarised): from 24 s (20 atoms, 200 k-points, bands at 51 k-points) to 7.7 min (80 atoms, 48 k-points, bands at 36 k-points) on 16 vCPUs (AMD EPYC), summing to 15 min.", "The learned potential PET-OMat, relaxations of the shaken end members, with the choice of their supercell (80 atoms): 41 s on 4 vCPUs (AMD EPYC).", "icet and the learned potential PET-OMat, search for a special quasirandom structure, and its relaxation to start DFT from (80 atoms): 36 s on 4 vCPUs (AMD EPYC).", "HSE06 single point with band energies (80 atoms, 8 k-points, bands at 1 k-point, spin-polarised): 11 min on 32 vCPUs (AMD EPYC).", "Together these used 25 vCPU-hours and 6 s of an H100.", "Its runs, timed or not, include those on its pure end members."]}}